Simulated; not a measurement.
{"defect": "a vacancy of As", "place": "2.9 Å into the In₀.₅Ga₀.₅As from interface 2, the lower (110) face of In₀.₅Ga₀.₅As under Al₂O₃", "stack": "Al₂O₃ on In₀.₅Ga₀.₅As(110)", "series": ["the As vacancy in a stack of Al₂O₃ on In₀.₅Ga₀.₅As(110), by its depth at interface 2, the lower (110) face of In₀.₅Ga₀.₅As under Al₂O₃"], "model": "The clean cell has 262 atoms and is 11.8 × 12.5 Å in the plane. It repeats 18 Å of In₀.₅Ga₀.₅As and 12 Å of amorphous Al₂O₃, with no vacuum. The cell is a periodic stack of 18 Å of In₀.₅Ga₀.₅As(110), at its own r²SCAN lattice in the plane, and 12 Å of amorphous Al₂O₃, of about 3.2 g/cm³. The alloy is ordered, with In and Ga in alternate (110) planes, and Ga in the outer ones. The channel's two faces have 8 Ga–O, 4 As–Al, 2 Ga–H and 2 As–H bonds. The film has just enough oxygen to close every shell. The learned potentials NEP89 and PET-MAD melted the film and cooled it over about 110 ps, with restraints that kept the faces' chosen bonds, the layers and a small dipole, and kept it from crystallising. It was chosen from several such quenches for a clean gap and a weak field in the channel, in r²SCAN. r²SCAN made and undid 12 defects in it, to let it settle, and relaxed its atoms and its period. A real interface has many local structures, and this is only one model. Its faces' As was allowed to bond to the film's metal but not to O, which sets a large dipole. Six As and two Ga atoms there are threefold. In HSE06 the film's bands, and probably its defects' levels with them, lie 1.5 eV lower against the channel than on a cation-terminated (001) face, and the barrier for electrons is 1.2 eV in place of 2.8. Measured barriers are nearer the latter.", "method": "Plane-wave PAW DFT in our DFT code, with waves that fade out about a cutoff of 510 eV and end at 561, the one k-point (¼, ¼, ¼) and 0.01 eV of Gaussian smearing. The meta-GGA r²SCAN and the screened hybrid HSE06 each relaxed all the atoms, at a fixed lattice. The learned potential PET-MAD, which knows no charge, relaxed 74 starts near this site and proposed 26 forms. Rough neutral single points, and then the relaxed states' orbitals, suggested which charges could be stable with the Fermi level between about -0.2 and 1.2 eV on HSE06's scale below. No charge past ±4 was tried, nor past ±2 in a cell that differs from the clean one only by an O atom or an added H. r²SCAN relaxed the likeliest forms, and some that were built by rule, with the charge +3, +2, +1, 0, −1, −2, −3 or −4. In each charge that it held, it also relaxed any new form among the lowest two that another learned potential found from those forms and 32 or more distortions. That search had two rounds, whose starts and forms are counted together, repeats included. The second had more and other distortions, and handed up to twice as many forms to r²SCAN. HSE06 relaxed the lowest of them and further starts, with the charge +1, 0, −1, −2 or −3. Each charge's lowest state was then solved again, in every functional, with a free spin and a search for lower electronic states. A charge counts only if it stays at the defect. Its periodic images are removed by this study's own solution of Komsa and Pasquarello's model, with a Gaussian charge and a fitted dipole between layers of calculated permittivity, lined up at the far atoms. As a check, HSE06 relaxed each state again in a cell of twice the area, without that search. A layer's band edges are calculated apart, in the same functional on a k-mesh, and lined up by the potential at its inner atoms. They are the bulk material's, and lack a thin layer's confinement, though a monolayer's are those of the lone sheet. A crystal's have r²SCAN's shift from spin–orbit coupling, which nothing else has, and a glass's lie in the tails of its bands. No energy has vibrations or temperature.", "known_errors": "Against 10 measured levels of dangling bonds at Si and SiC under SiO₂, HSE06 was 0.58 eV off on average (28% of the gap). That failed our check, as it did no better between like cases than predicting no change. On Si its +1/0 levels were on average 0.31 eV too low (28%), and its 0/−1 levels 0.13 eV too high (12%). On SiC those of a C adatom over a second-layer C, which may not be the measured centre, were 2.01 eV too high (62%). Against 46 measured levels of main-group defects in bulk crystals, placed in the middle of such stacks' channels, HSE06 gave a value for 43, and was 0.13 eV off on average (7% of the gap). That missed our marks, but beat predicting no change between like cases. Against 24 measured levels of transition metals placed likewise, HSE06 was 0.18 eV off on average (13% of the gap). That passed our check. Against 9 measured levels in insulators, which are less surely assigned, HSE06 gave a value for 7, and was 0.54 eV off on average (8% of the insulator's calculated gap), mostly too low. That missed our marks, but beat predicting no change between like cases. Against 36 measured valence offsets at insulators, HSE06 was 0.73 eV off on average (36% of their size), mostly too low. That missed our marks, but beat predicting no change between like cases. HSE06's isotropic hyperfine couplings were a median of 22% from 9 measured ones. That missed our marks, but beat predicting no change between like cases. This stack's HSE06 barrier for holes from In₀.₅Ga₀.₅As into amorphous Al₂O₃, as a mean over its interfaces, is 1.04 eV (39%) over one laboratory's measurement. This stack's HSE06 barrier for electrons from the valence edge of In₀.₅Ga₀.₅As into amorphous Al₂O₃, as a mean over its interfaces, is 1.63 eV (48%) under the median of 2 laboratories' measurements. A 4×4 k-mesh moved r²SCAN's formation energies of seven defects by up to 0.03 eV (about 1%) in a stack on Si that is 12 Å wide, and a Si vacancy's by 0.18 eV (about 5%) in one of 11 Å. The search for forms had one round unless the method says two, and it can miss a lower one, above all in a glass. After one round, a harder search put some charge over 0.1 eV lower in r²SCAN in 18 of 70 random defects, by 0.55 eV on average (19% of those formation energies) and up to 1.3. After two, a third round did so in 8 of 50 others, by 0.47 eV on average (23% of those formation energies) and up to 1.0. A state with fewer than two unpaired electrons had our DFT code's light search for lower electronic states, and its standard one lowered none of 180 such states. In 139 defects, VASP's r²SCAN levels on the same structures differed by 0.02 eV on average (0.8% of the first layer's HSE06 gap).", "notes": ["In HSE06's charge −3 a neighbouring In has moved into the vacant site and left its own, which makes another defect. So a level between such a charge and another joins two different defects.", "In HSE06 these atoms have left their sites in the clean stack, by up to 2.0 Å: in charge +1, Ga2; in charge −1, Ga2 and In19; in charge −2, In19. The energies and levels of such a charge include that rearrangement.", "In charge −1 the atoms ended in different forms in HSE06 and r²SCAN, so part of their difference is one of structure.", "A cell of twice the area moves HSE06's energy of charge −3 by -0.18 eV, so the values aren't converged to better than that.", "At a level outside the gap of In₀.₅Ga₀.₅As, one of the two charges would in time give its carrier to those bands. It stays at the defect here, since this thin cell's gap is wider or its own atoms hold it."], "conventions": "Edges, levels and orbitals count from each functional's own valence edge of In₀.₅Ga₀.₅As, where that layer comes nearest to the defect. A formation energy has the Fermi level there, and exchanges atoms with grey As. A solid element has its r²SCAN structure, with rVV10 for As, a dense k-mesh, and no spin unless it's Cr, Mn, Fe, Co or Ni. Atoms keep their numbers in the clean stack. The near atoms' places count from the defect's centre, with z across the layers. Each is at its periodic image nearest that, so a bond may cross the cell's edge. An IAO charge is an atom's charge in our DFT code's intrinsic atomic orbitals. A distortion includes any shift of whole layers against each other, which so small a cell can exaggerate.", "the_site_in_the_clean_stack_in_HSE06": {"atoms": [{"atom": "As14", "bonds_angstrom": ["Ga 2.445", "Ga 2.498", "In 2.579", "In 2.635"], "bond_angles_degrees": [101.7, 104.8, 108.7, 112.8, 114.0, 114.3], "iao_charge": -0.17}], "distances_between_its_neighbours_angstrom": [3.83, 4.02, 4.19, 4.24, 4.26, 4.31]}, "band_edges_eV": {"HSE06": {"In₀.₅Ga₀.₅As": {"valence": 0.0, "conduction": 0.52}, "amorphous Al₂O₃": {"valence": -3.3, "conduction": 2.13}}, "HISS": {"In₀.₅Ga₀.₅As": {"valence": 0.0, "conduction": 0.84}, "amorphous Al₂O₃": {"valence": -3.86, "conduction": 2.65}}, "TASK": {"In₀.₅Ga₀.₅As": {"valence": 0.0, "conduction": 0.83}, "amorphous Al₂O₃": {"valence": -2.89, "conduction": 3.23}}, "r²SCAN": {"In₀.₅Ga₀.₅As": {"valence": 0.0, "conduction": 0.19}, "amorphous Al₂O₃": {"valence": -2.66, "conduction": 1.71}}, "G₀W₀ from HSE06, in the bulk crystal, on HSE06's scale, with no like correction to the defect's levels": {"known_error": "G₀W₀'s edges aren't shown to be better than the hybrids'. It has no vertex terms or vibrations, its gap of Si is 1.41 eV, or 26% over the 1.12 measured at room temperature, and a start from r²SCAN made seven crystals' gaps 6 to 15% narrower.", "In₀.₅Ga₀.₅As": {"valence": -0.53, "conduction": 0.14}}}, "lowest held charges as the Fermi level rises through the gap of In₀.₅Ga₀.₅As": {"HSE06": ["+1"], "HISS": ["+1", "−1"], "TASK": ["+1", "−1"], "r²SCAN": ["+1"]}, "charge_transition_levels": [{"charges": "+1/0", "eV": {"HSE06": 0.73, "HISS": 0.86, "TASK": 0.42, "r²SCAN": 0.44}, "against In₀.₅Ga₀.₅As": {"over the conduction edge": ["HSE06", "HISS", "r²SCAN"], "in the gap": ["TASK"]}, "in_HSE06": {"both_charges_can_be_the_lowest": false, "mass_weighted_distortion_angstrom_root_u": 13.1, "note": "The two charges differ in their bonds, so the distortion and any relaxation energy include that rebonding, which may have a barrier.", "from the edges of In₀.₅Ga₀.₅As, eV": {"over_valence": 0.73, "under_conduction": -0.21}, "from the edges of amorphous Al₂O₃, eV": {"over_valence": 4.03, "under_conduction": 1.4}, "at the fixed atoms of charge +1": {"relaxation_energy_eV": 0.54}, "at the fixed atoms of charge 0": {"vertical_level_eV": 0.16, "relaxation_energy_eV": 0.57}, "eV in a cell of twice the area": 0.67}}, {"charges": "+1/−1", "eV": {"HSE06": 0.58, "HISS": 0.75, "TASK": 0.34, "r²SCAN": 0.38}, "against In₀.₅Ga₀.₅As": {"over the conduction edge": ["HSE06", "r²SCAN"], "in the gap": ["HISS", "TASK"]}, "in_HSE06": {"both_charges_can_be_the_lowest": true, "mass_weighted_distortion_angstrom_root_u": 29.2, "note": "The two charges differ in their bonds, so the distortion and any relaxation energy include that rebonding, which may have a barrier.", "from the edges of In₀.₅Ga₀.₅As, eV": {"over_valence": 0.58, "under_conduction": -0.06}, "from the edges of amorphous Al₂O₃, eV": {"over_valence": 3.88, "under_conduction": 1.56}, "eV in a cell of twice the area": 0.51}}, {"charges": "0/−1", "eV": {"HSE06": 0.43, "HISS": 0.65, "TASK": 0.25, "r²SCAN": 0.31}, "against In₀.₅Ga₀.₅As": {"in the gap": ["HSE06", "HISS", "TASK"], "over the conduction edge": ["r²SCAN"]}, "in_HSE06": {"both_charges_can_be_the_lowest": false, "mass_weighted_distortion_angstrom_root_u": 27.4, "note": "The two charges differ in their bonds, so the distortion and any relaxation energy include that rebonding, which may have a barrier.", "from the edges of In₀.₅Ga₀.₅As, eV": {"over_valence": 0.43, "under_conduction": 0.09}, "from the edges of amorphous Al₂O₃, eV": {"over_valence": 3.73, "under_conduction": 1.71}, "at the fixed atoms of charge 0": {"vertical_level_eV": 0.91, "relaxation_energy_eV": 0.49}, "at the fixed atoms of charge −1": {"vertical_level_eV": -0.09, "relaxation_energy_eV": 0.51}, "eV in a cell of twice the area": 0.34}}, {"charges": "−1/−2", "eV": {"HSE06": 1.16, "HISS": 1.32, "TASK": 1.14, "r²SCAN": 0.88}, "against In₀.₅Ga₀.₅As": {"over the conduction edge": ["HSE06", "HISS", "TASK", "r²SCAN"]}, "in_HSE06": {"both_charges_can_be_the_lowest": false, "mass_weighted_distortion_angstrom_root_u": 20.2, "note": "The two charges differ in their bonds, so the distortion and any relaxation energy include that rebonding, which may have a barrier.", "from the edges of In₀.₅Ga₀.₅As, eV": {"over_valence": 1.16, "under_conduction": -0.64}, "from the edges of amorphous Al₂O₃, eV": {"over_valence": 4.47, "under_conduction": 0.97}, "at the fixed atoms of charge −1": {"vertical_level_eV": 1.5, "relaxation_energy_eV": 0.34}, "at the fixed atoms of charge −2": {"vertical_level_eV": 0.61, "relaxation_energy_eV": 0.55}, "eV in a cell of twice the area": 1.14}}, {"charges": "−1/−3", "eV": {"HSE06": 1.07, "HISS": 1.25, "TASK": 1.04, "r²SCAN": 0.81}, "against In₀.₅Ga₀.₅As": {"over the conduction edge": ["HSE06", "HISS", "TASK", "r²SCAN"]}, "in_HSE06": {"both_charges_can_be_the_lowest": true, "mass_weighted_distortion_angstrom_root_u": 24.0, "note": "The two charges differ in their bonds, so the distortion and any relaxation energy include that rebonding, which may have a barrier.", "from the edges of In₀.₅Ga₀.₅As, eV": {"over_valence": 1.07, "under_conduction": -0.55}, "from the edges of amorphous Al₂O₃, eV": {"over_valence": 4.37, "under_conduction": 1.07}, "eV in a cell of twice the area": 1.04}}, {"charges": "−2/−3", "eV": {"HSE06": 0.97, "HISS": 1.18, "TASK": 0.94, "r²SCAN": 0.73}, "against In₀.₅Ga₀.₅As": {"over the conduction edge": ["HSE06", "HISS", "TASK", "r²SCAN"]}, "in_HSE06": {"both_charges_can_be_the_lowest": false, "mass_weighted_distortion_angstrom_root_u": 13.4, "note": "The two charges differ in their bonds, so the distortion and any relaxation energy include that rebonding, which may have a barrier.", "from the edges of In₀.₅Ga₀.₅As, eV": {"over_valence": 0.97, "under_conduction": -0.46}, "from the edges of amorphous Al₂O₃, eV": {"over_valence": 4.28, "under_conduction": 1.16}, "at the fixed atoms of charge −2": {"vertical_level_eV": 1.35, "relaxation_energy_eV": 0.37}, "at the fixed atoms of charge −3": {"vertical_level_eV": 0.61, "relaxation_energy_eV": 0.36}, "eV in a cell of twice the area": 0.94}}], "U = E(q+1) + E(q−1) − 2E(q), in eV, by q": {"0": {"HSE06": -0.3, "HISS": -0.2, "TASK": -0.17, "r²SCAN": -0.13}, "−1": {"HSE06": 0.74, "HISS": 0.67, "TASK": 0.89, "r²SCAN": 0.57}, "−2": {"HSE06": -0.19, "HISS": -0.14, "TASK": -0.2, "r²SCAN": -0.15}}, "charge_states": [{"charge": "+1", "formation_energy_eV": {"HSE06": 1.78, "HISS": 2.11, "r²SCAN": 1.98}, "in_HSE06": {"net_spin_moment_mu_B": 0, "atoms": [{"atom": "Ga2", "bonds_angstrom": {"O116": 2.037, "O207": 2.049, "As1": 2.422, "As3": 2.559}, "bond_angles_degrees": [75.9, 76.6, 113.3, 115.8, 117.0, 129.2], "iao_charge": 0.54, "iao_charge_in_the_clean_stack": 0.28}, {"atom": "Ga28", "bonds_angstrom": {"As39": 2.425, "As29": 2.436, "As25": 2.437}, "bond_angles_degrees": [117.2, 118.5, 119.2], "iao_charge": 0.21, "iao_charge_in_the_clean_stack": 0.1}, {"atom": "In19", "bonds_angstrom": {"As31": 2.733, "As9": 2.772, "As16": 2.775, "In24": 3.155}, "bond_angles_degrees": [86.8, 89.1, 96.0, 100.7, 101.4, 160.7], "iao_charge": 0.15, "iao_charge_in_the_clean_stack": 0.26}, {"atom": "In24", "bonds_angstrom": {"As35": 2.647, "As7": 2.689, "As17": 2.718, "In19": 3.155}, "bond_angles_degrees": [98.7, 100.7, 101.3, 103.8, 105.1, 141.1], "iao_charge": 0.17, "iao_charge_in_the_clean_stack": 0.27}, {"atom": "Al127", "bonds_angstrom": {"O248": 1.803, "O150": 1.809, "O229": 1.813, "O239": 1.815}, "bond_angles_degrees": [90.0, 102.3, 104.0, 107.1, 110.3, 139.9], "iao_charge": 1.33, "iao_charge_in_the_clean_stack": 1.31}, {"atom": "O196", "bonds_angstrom": {"Al216": 1.706, "Al149": 1.786, "Al162": 2.145}, "bond_angles_degrees": [92.7, 123.6, 127.3], "iao_charge": -0.9, "iao_charge_in_the_clean_stack": -0.91}], "distances_across_the_defect_angstrom": {"In19–In24": 3.16, "Ga28–In19": 3.96, "Ga28–In24": 4.37, "Ga2–In19": 4.39, "Ga2–In24": 4.45, "Ga2–Ga28": 5.4}, "new_bonds_angstrom": {"Ga2–O116": 2.04, "Ga2–O207": 2.05, "In19–In24": 3.16, "Al162–O196": 2.14}, "broken_bonds_angstrom": {"Al127–O196": 2.73}, "largest_move_of_a_host_atom_angstrom": {"within 5 Å": 1.29, "beyond": 0.49}, "localised_orbitals": [{"eV": 1.2, "spin": "both", "filling": 0.0, "share_on_the_near_atoms": 0.59, "largest_shares": {"In24": 0.15, "In19": 0.13, "Ga28": 0.06, "As16": 0.06}}, {"eV": 1.45, "spin": "both", "filling": 0.0, "share_on_the_near_atoms": 0.5, "largest_shares": {"Ga28": 0.18, "In19": 0.09, "In24": 0.04, "Ga10": 0.04}}], "included_correction_for_periodic_images_eV": 0.02, "near_atoms_angstrom": {"In19": [1.31, -1.51, 0.07], "In24": [1.61, 1.62, -0.06], "Ga28": [-1.56, -0.1, 2.4], "Ga2": [-1.39, 0.12, -2.99], "As29": [-2.68, 1.99, 1.85], "As17": [0.11, 3.89, -0.04], "As25": [-2.67, -2.21, 1.93], "O207": [0.39, 0.44, -3.94], "As16": [0.17, -4.04, -0.04], "As3": [-2.54, -2.09, -2.41], "As39": [0.1, -0.09, 4.17], "As35": [3.28, 1.95, 1.96], "As31": [3.18, -2.12, 1.96], "As1": [-2.67, 2.15, -2.64], "As9": [3.18, -2.32, -1.81], "As7": [3.29, 1.91, -2.15], "H120": [3.85, -2.4, -0.45], "O116": [-1.65, -0.79, -4.79], "Al162": [0.06, -0.9, -5.17], "Al149": [0.83, -3.64, -5.23], "O229": [0.16, 0.0, -6.74], "O196": [-0.22, -2.69, -6.31], "O150": [2.8, -1.31, -7.07], "Al216": [-1.68, -3.28, -6.97], "Al127": [1.21, -0.95, -7.86], "O248": [1.26, -2.56, -8.68], "O239": [1.54, 0.23, -9.2]}}, "change of HSE06's formation energy in a cell of twice the area, eV": 0.02, "higher_forms_without_the_electronic_search": {"HSE06": [{"eV_higher": 0.04, "net_spin_moment_mu_B": 0, "new_bonds_angstrom": {"Ga2–O116": 2.07, "In19–In24": 3.17}}], "r²SCAN": [{"eV_higher": 0.37, "net_spin_moment_mu_B": 0, "new_bonds_angstrom": {"Ga2–O116": 2.04, "Ga2–O207": 2.03, "As3–In19": 2.86, "In19–Ga28": 2.83, "Al162–O196": 2.1}, "broken_bonds_angstrom": {"As9–In19": 3.48, "In19–As31": 3.3, "Al127–O196": 2.76}}]}}, {"charge": "0", "formation_energy_eV": {"HSE06": 2.52, "HISS": 2.97, "r²SCAN": 2.42}, "in_HSE06": {"net_spin_moment_mu_B": 1, "atoms": [{"atom": "Ga2", "bonds_angstrom": {"O116": 2.088, "As3": 2.395, "As1": 2.398}, "bond_angles_degrees": [83.4, 113.6, 136.1], "iao_charge": 0.43, "iao_charge_in_the_clean_stack": 0.28}, {"atom": "Ga28", "bonds_angstrom": {"As39": 2.475, "As25": 2.477, "As29": 2.524, "In19": 2.965}, "bond_angles_degrees": [95.5, 98.2, 108.5, 111.8, 112.3, 129.2], "iao_charge": 0.03, "iao_charge_in_the_clean_stack": 0.1}, {"atom": "In19", "bonds_angstrom": {"As31": 2.779, "As16": 2.859, "Ga28": 2.965, "In24": 3.178}, "bond_angles_degrees": [87.3, 90.2, 101.6, 101.9, 111.5, 161.3], "iao_charge": 0.15, "iao_charge_in_the_clean_stack": 0.26}, {"atom": "In24", "bonds_angstrom": {"As35": 2.652, "As7": 2.673, "As17": 2.696, "In19": 3.178}, "bond_angles_degrees": [93.9, 102.9, 104.5, 110.3, 111.8, 128.3], "iao_charge": 0.19, "iao_charge_in_the_clean_stack": 0.27}, {"atom": "As9", "bonds_angstrom": {"H120": 1.525, "Ga8": 2.455, "Ga10": 2.538}, "bond_angles_degrees": [81.0, 84.8, 107.3], "iao_charge": -0.16, "iao_charge_in_the_clean_stack": -0.12}], "distances_across_the_defect_angstrom": {"Ga28–In19": 2.96, "In19–In24": 3.18, "Ga28–In24": 4.24, "Ga2–In19": 4.36, "Ga2–Ga28": 4.77, "Ga2–In24": 4.81}, "new_bonds_angstrom": {"Ga2–O116": 2.09, "In19–In24": 3.18, "In19–Ga28": 2.96}, "broken_bonds_angstrom": {"As9–In19": 3.26}, "largest_move_of_a_host_atom_angstrom": {"within 5 Å": 1.01, "beyond": 0.17}, "hirshfeld_spins": {"In24": 0.18, "Ga28": 0.17, "In19": 0.15, "As25": 0.06}, "hyperfine_couplings_MHz": [{"atom": "In24", "isotope": "In-115", "isotropic": 1437.7, "principal_values": [1376.6, 1385.3, 1551.1]}, {"atom": "Ga28", "isotope": "Ga-69", "isotropic": 544.8, "principal_values": [496.8, 501.4, 636.3]}, {"atom": "In19", "isotope": "In-115", "isotropic": -544.2, "principal_values": [-615.6, -601.5, -415.7]}, {"atom": "As25", "isotope": "As-75", "isotropic": 79.6, "principal_values": [59.9, 62.0, 117.0]}], "localised_orbitals": [{"eV": 0.22, "spin": "up", "filling": 1.0, "share_on_the_near_atoms": 0.69, "largest_shares": {"In24": 0.15, "Ga28": 0.14, "In19": 0.13, "As25": 0.05}}, {"eV": 0.88, "spin": "down", "filling": 0.0, "share_on_the_near_atoms": 0.69, "largest_shares": {"In24": 0.15, "Ga28": 0.15, "In19": 0.14, "As25": 0.05}}, {"eV": 1.47, "spin": "up", "filling": 0.0, "share_on_the_near_atoms": 0.55, "largest_shares": {"In19": 0.15, "In24": 0.08, "Ga28": 0.06, "As16": 0.05}}, {"eV": 1.57, "spin": "down", "filling": 0.0, "share_on_the_near_atoms": 0.46, "largest_shares": {"In19": 0.11, "In24": 0.06, "Ga28": 0.05, "Ga2": 0.04}}], "included_correction_for_periodic_images_eV": -0.01, "near_atoms_angstrom": {"In19": [0.96, -1.32, 0.42], "In24": [1.71, 1.71, -0.15], "Ga28": [-1.27, -0.31, 2.1], "Ga2": [-1.95, -0.2, -2.62], "As29": [-2.61, 1.82, 1.86], "As17": [0.11, 3.88, -0.05], "As16": [0.19, -4.05, 0.02], "O207": [0.52, 0.8, -3.98], "As25": [-2.71, -2.32, 2.04], "H120": [3.34, -2.38, -0.42], "As39": [0.06, -0.16, 4.19], "As9": [3.02, -2.31, -1.9], "As31": [3.11, -2.15, 1.98], "As35": [3.25, 1.93, 2.0], "As1": [-2.8, 2.04, -2.56], "As3": [-2.85, -2.39, -2.26], "As7": [3.45, 1.94, -2.16], "O116": [-1.62, -0.91, -4.55], "Ga8": [4.58, -0.42, -1.92], "Ga10": [4.41, -4.44, -1.9]}}, "change of HSE06's formation energy in a cell of twice the area, eV": -0.04, "higher_forms_without_the_electronic_search": {"HSE06": [{"eV_higher": 0.35, "net_spin_moment_mu_B": 1, "new_bonds_angstrom": {"Ga2–In24": 2.96, "Ga2–O207": 2.05, "As3–In19": 2.74, "In19–Ga28": 2.95, "H110–Al204": 1.9}, "broken_bonds_angstrom": {"Ga2–As3": 3.65, "As9–In19": 4.03, "In19–As31": 4.15}}], "r²SCAN": [{"eV_higher": 0.04, "net_spin_moment_mu_B": 1, "new_bonds_angstrom": {"Ga2–O116": 2.08, "Ga2–O207": 2.22, "In19–In24": 3.15, "In19–Ga28": 2.95}, "broken_bonds_angstrom": {"As9–In19": 3.22}}, {"eV_higher": 0.16, "net_spin_moment_mu_B": 1, "new_bonds_angstrom": {"Ga2–In19": 2.93, "Ga2–O116": 2.17, "In19–In24": 3.18, "As31–H120": 1.51}, "broken_bonds_angstrom": {"As9–H120": 2.99, "In19–As31": 4.18}}, {"eV_higher": 0.23, "net_spin_moment_mu_B": 1, "new_bonds_angstrom": {"Ga2–O207": 2.18, "In19–Ga28": 3.05}, "broken_bonds_angstrom": {"As9–In19": 3.15}}]}}, {"charge": "−1", "formation_energy_eV": {"HSE06": 2.94, "HISS": 3.62, "r²SCAN": 2.73}, "in_HSE06": {"net_spin_moment_mu_B": 0, "atoms": [{"atom": "Ga2", "bonds_angstrom": {"O207": 2.081, "As1": 2.454, "In24": 2.867}, "bond_angles_degrees": [103.9, 105.1, 126.1], "iao_charge": 0.3, "iao_charge_in_the_clean_stack": 0.28}, {"atom": "Ga28", "bonds_angstrom": {"As39": 2.456, "As25": 2.51, "As29": 2.513, "In19": 2.68}, "bond_angles_degrees": [81.6, 109.0, 111.0, 112.7, 116.3, 122.1], "iao_charge": -0.03, "iao_charge_in_the_clean_stack": 0.1}, {"atom": "In19", "bonds_angstrom": {"Ga28": 2.68, "As16": 2.757, "As3": 2.765}, "bond_angles_degrees": [87.8, 114.6, 117.1], "iao_charge": 0.22, "iao_charge_in_the_clean_stack": 0.26}, {"atom": "In24", "bonds_angstrom": {"As17": 2.66, "As7": 2.663, "As35": 2.678, "Ga2": 2.867}, "bond_angles_degrees": [85.2, 94.6, 99.4, 108.0, 118.8, 152.6], "iao_charge": 0.22, "iao_charge_in_the_clean_stack": 0.27}, {"atom": "As3", "bonds_angstrom": {"Ga4": 2.435, "In13": 2.657, "In19": 2.765}, "bond_angles_degrees": [84.2, 88.6, 89.6], "iao_charge": -0.25, "iao_charge_in_the_clean_stack": -0.2}, {"atom": "As9", "bonds_angstrom": {"H120": 1.533, "Ga8": 2.437, "Ga10": 2.504}, "bond_angles_degrees": [89.0, 90.0, 104.0], "iao_charge": -0.2, "iao_charge_in_the_clean_stack": -0.12}, {"atom": "As31", "bonds_angstrom": {"Ga34": 2.463, "Ga36": 2.469, "In46": 2.603}, "bond_angles_degrees": [102.2, 103.7, 105.0], "iao_charge": -0.25, "iao_charge_in_the_clean_stack": -0.18}], "distances_across_the_defect_angstrom": {"Ga28–In19": 2.68, "Ga2–In24": 2.87, "Ga2–In19": 3.07, "In19–In24": 3.97, "Ga28–In24": 4.43, "Ga2–Ga28": 4.47}, "new_bonds_angstrom": {"Ga2–In24": 2.87, "Ga2–O207": 2.08, "As3–In19": 2.77, "In19–Ga28": 2.68, "H110–Al204": 1.9}, "broken_bonds_angstrom": {"Ga2–As3": 3.59, "As9–In19": 4.1, "In19–As31": 4.1}, "largest_move_of_a_host_atom_angstrom": {"within 5 Å": 2.03, "beyond": 1.12}, "localised_orbitals": [{"eV": -0.03, "spin": "both", "filling": 1.0, "share_on_the_near_atoms": 0.53, "largest_shares": {"In19": 0.07, "Ga28": 0.07, "As25": 0.06, "As31": 0.05}}, {"eV": 1.48, "spin": "both", "filling": 0.0, "share_on_the_near_atoms": 0.6, "largest_shares": {"Ga2": 0.12, "In19": 0.11, "In24": 0.11, "As3": 0.09}}], "included_correction_for_periodic_images_eV": 0.04, "near_atoms_angstrom": {"In19": [-0.49, -1.41, -0.14], "Ga2": [-0.46, 0.99, -2.05], "Ga28": [-1.34, -0.29, 2.14], "In24": [1.58, 1.98, -0.3], "H120": [2.83, -2.26, -0.55], "As3": [-2.4, -2.04, -2.03], "As29": [-2.67, 1.83, 1.9], "O207": [0.5, 0.81, -3.89], "As35": [3.12, 1.81, 1.88], "As17": [0.01, 4.11, -0.04], "As16": [0.06, -4.11, 0.05], "As31": [3.04, -2.26, 1.77], "As39": [0.03, -0.25, 4.17], "As1": [-2.6, 2.08, -2.54], "As25": [-2.79, -2.34, 2.17], "As9": [3.02, -2.29, -2.07], "As7": [3.47, 2.0, -2.17], "In13": [-4.18, -2.26, -0.07], "In46": [1.69, -2.29, 4.0], "Ga4": [-1.69, -4.34, -1.63], "Ga34": [4.51, -0.3, 2.01], "Ga8": [4.61, -0.46, -1.87], "Ga10": [4.43, -4.35, -1.85], "Ga36": [4.52, -4.22, 2.04]}}, "change of HSE06's formation energy in a cell of twice the area, eV": -0.13, "higher_forms_without_the_electronic_search": {"HSE06": [{"eV_higher": 0.09, "net_spin_moment_mu_B": 0, "new_bonds_angstrom": {"Ga2–In24": 2.95, "In19–Ga28": 2.77}, "broken_bonds_angstrom": {"As9–In19": 3.53}}, {"eV_higher": 0.16, "net_spin_moment_mu_B": 0, "new_bonds_angstrom": {"Ga2–O116": 2.12, "In19–In24": 2.96, "In19–Ga28": 2.71}, "broken_bonds_angstrom": {"As9–In19": 3.55}}], "r²SCAN": [{"eV_higher": 0.04, "net_spin_moment_mu_B": 0, "new_bonds_angstrom": {"Ga2–Ga28": 2.62, "In19–In24": 3.17}}, {"eV_higher": 0.13, "net_spin_moment_mu_B": 0, "new_bonds_angstrom": {"Ga2–In19": 2.7, "Ga2–O116": 2.17, "In19–In24": 3.01}, "broken_bonds_angstrom": {"As16–In19": 3.05, "In19–As31": 4.02}}]}}, {"charge": "−2", "formation_energy_eV": {"HSE06": 4.1, "HISS": 4.94, "r²SCAN": 3.61}, "in_HSE06": {"net_spin_moment_mu_B": 1, "atoms": [{"atom": "Ga2", "bonds_angstrom": {"As1": 2.481, "As3": 2.513, "In19": 2.931}, "bond_angles_degrees": [105.1, 112.0, 139.6], "iao_charge": 0.18, "iao_charge_in_the_clean_stack": 0.28}, {"atom": "Ga28", "bonds_angstrom": {"As25": 2.483, "As39": 2.502, "As29": 2.554, "In19": 2.691}, "bond_angles_degrees": [103.2, 104.6, 105.6, 110.3, 110.7, 122.0], "iao_charge": -0.05, "iao_charge_in_the_clean_stack": 0.1}, {"atom": "In19", "bonds_angstrom": {"Ga28": 2.691, "Ga2": 2.931, "In24": 2.956, "As16": 2.963}, "bond_angles_degrees": [84.2, 84.5, 98.6, 98.7, 101.2, 160.2], "iao_charge": 0.05, "iao_charge_in_the_clean_stack": 0.26}, {"atom": "In24", "bonds_angstrom": {"As7": 2.681, "As35": 2.69, "As17": 2.732, "In19": 2.956}, "bond_angles_degrees": [100.1, 100.9, 101.7, 110.7, 118.0, 120.8], "iao_charge": 0.15, "iao_charge_in_the_clean_stack": 0.27}, {"atom": "As9", "bonds_angstrom": {"H120": 1.524, "Ga8": 2.453, "Ga10": 2.498}, "bond_angles_degrees": [86.1, 87.5, 107.0], "iao_charge": -0.18, "iao_charge_in_the_clean_stack": -0.12}, {"atom": "As31", "bonds_angstrom": {"Ga34": 2.476, "Ga36": 2.546, "In46": 2.61}, "bond_angles_degrees": [102.1, 105.6, 106.5], "iao_charge": -0.21, "iao_charge_in_the_clean_stack": -0.18}], "distances_across_the_defect_angstrom": {"Ga28–In19": 2.69, "Ga2–In19": 2.93, "In19–In24": 2.96, "Ga2–Ga28": 3.78, "Ga2–In24": 3.95, "Ga28–In24": 4.28}, "new_bonds_angstrom": {"Ga2–In19": 2.93, "In19–In24": 2.96, "In19–Ga28": 2.69, "H110–Al204": 1.91}, "broken_bonds_angstrom": {"As9–In19": 3.65, "In19–As31": 3.14}, "largest_move_of_a_host_atom_angstrom": {"within 5 Å": 1.48, "beyond": 1.11}, "hirshfeld_spins": {"Ga2": 0.2, "As3": 0.19, "In19": 0.12, "In24": 0.08}, "hyperfine_couplings_MHz": [{"atom": "In24", "isotope": "In-115", "isotropic": 853.0, "principal_values": [825.3, 831.7, 902.2]}, {"atom": "Ga2", "isotope": "Ga-69", "isotropic": 757.1, "principal_values": [693.7, 708.0, 869.4]}, {"atom": "In19", "isotope": "In-115", "isotropic": -183.0, "principal_values": [-240.5, -223.2, -85.1]}, {"atom": "As3", "isotope": "As-75", "isotropic": -8.9, "principal_values": [-82.7, -80.8, 136.8]}], "localised_orbitals": [{"eV": 0.32, "spin": "up", "filling": 1.0, "share_on_the_near_atoms": 0.71, "largest_shares": {"Ga28": 0.16, "In19": 0.15, "In24": 0.07, "As25": 0.06}}, {"eV": 0.41, "spin": "down", "filling": 1.0, "share_on_the_near_atoms": 0.71, "largest_shares": {"In19": 0.16, "Ga28": 0.15, "In24": 0.1, "As25": 0.06}}, {"eV": 0.69, "spin": "up", "filling": 1.0, "share_on_the_near_atoms": 0.72, "largest_shares": {"Ga2": 0.15, "As3": 0.13, "In24": 0.09, "In19": 0.09}}, {"eV": 1.35, "spin": "down", "filling": 0.0, "share_on_the_near_atoms": 0.69, "largest_shares": {"Ga2": 0.17, "As3": 0.14, "In19": 0.1, "In24": 0.07}}], "included_correction_for_periodic_images_eV": 0.17, "near_atoms_angstrom": {"In19": [0.51, -0.99, 0.22], "Ga2": [-1.53, -0.12, -1.7], "In24": [1.65, 1.7, -0.23], "Ga28": [-1.33, -0.33, 2.07], "As29": [-2.69, 1.83, 1.92], "H120": [3.0, -2.33, -0.53], "As16": [0.1, -3.92, 0.02], "As17": [0.09, 3.93, -0.04], "As31": [2.95, -2.1, 1.85], "As1": [-2.72, 1.94, -2.39], "O207": [0.55, 0.84, -4.06], "As35": [3.17, 1.95, 1.97], "As39": [-0.05, -0.17, 4.21], "As25": [-2.83, -2.31, 2.11], "As3": [-2.85, -2.2, -2.23], "As9": [3.03, -2.31, -2.05], "As7": [3.47, 1.98, -2.18], "In46": [1.6, -2.21, 4.08], "Ga34": [4.47, -0.17, 2.08], "Ga8": [4.57, -0.41, -1.89], "Ga36": [4.4, -4.19, 2.0], "Ga10": [4.41, -4.39, -1.88]}}, "change of HSE06's formation energy in a cell of twice the area, eV": -0.15, "higher_forms_without_the_electronic_search": {"HSE06": [{"eV_higher": 0.08, "net_spin_moment_mu_B": 1, "new_bonds_angstrom": {"Ga2–In19": 2.93, "In19–In24": 2.96, "In19–Ga28": 2.69}, "broken_bonds_angstrom": {"As9–In19": 3.65, "In19–As31": 3.12}}], "r²SCAN": [{"eV_higher": 0.2, "net_spin_moment_mu_B": 1, "new_bonds_angstrom": {"Ga2–In19": 2.86, "Ga2–Ga28": 2.66, "In19–In24": 3.13}}]}}, {"charge": "−3", "formation_energy_eV": {"HSE06": 5.08, "HISS": 6.12, "r²SCAN": 4.35}, "in_HSE06": {"net_spin_moment_mu_B": 0, "atoms": [{"atom": "Ga2", "bonds_angstrom": {"As3": 2.467, "As1": 2.559, "In19": 2.656}, "bond_angles_degrees": [113.8, 113.9, 120.6], "iao_charge": 0.17, "iao_charge_in_the_clean_stack": 0.28}, {"atom": "Ga28", "bonds_angstrom": {"As25": 2.503, "As39": 2.537, "As29": 2.564, "In19": 2.681}, "bond_angles_degrees": [105.6, 105.6, 106.5, 109.7, 110.2, 119.0], "iao_charge": -0.04, "iao_charge_in_the_clean_stack": 0.1}, {"atom": "In19", "bonds_angstrom": {"Ga2": 2.656, "Ga28": 2.681, "In24": 2.815}, "bond_angles_degrees": [99.6, 103.5, 115.6], "iao_charge": 0.04, "iao_charge_in_the_clean_stack": 0.26}, {"atom": "In24", "bonds_angstrom": {"As35": 2.665, "As7": 2.686, "As17": 2.724, "In19": 2.815}, "bond_angles_degrees": [102.2, 104.8, 107.8, 110.3, 115.3, 115.9], "iao_charge": 0.11, "iao_charge_in_the_clean_stack": 0.27}, {"atom": "As9", "bonds_angstrom": {"H120": 1.529, "Ga8": 2.451, "Ga10": 2.502}, "bond_angles_degrees": [89.0, 89.3, 106.9], "iao_charge": -0.19, "iao_charge_in_the_clean_stack": -0.12}, {"atom": "As16", "bonds_angstrom": {"Ga4": 2.447, "Ga30": 2.48, "In21": 2.704}, "bond_angles_degrees": [94.2, 99.8, 100.5], "iao_charge": -0.22, "iao_charge_in_the_clean_stack": -0.18}, {"atom": "As31", "bonds_angstrom": {"Ga34": 2.466, "Ga36": 2.479, "In46": 2.593}, "bond_angles_degrees": [101.9, 103.0, 107.9], "iao_charge": -0.25, "iao_charge_in_the_clean_stack": -0.18}], "distances_across_the_defect_angstrom": {"Ga2–In19": 2.66, "Ga28–In19": 2.68, "In19–In24": 2.82, "Ga2–Ga28": 4.19, "Ga28–In24": 4.2, "Ga2–In24": 4.63}, "new_bonds_angstrom": {"Ga2–In19": 2.66, "In19–In24": 2.82, "In19–Ga28": 2.68, "H110–Al204": 1.9}, "broken_bonds_angstrom": {"As9–In19": 3.81, "As16–In19": 3.36, "In19–As31": 4.02}, "largest_move_of_a_host_atom_angstrom": {"within 5 Å": 2.13, "beyond": 1.11}, "localised_orbitals": [{"eV": 0.54, "spin": "both", "filling": 1.0, "share_on_the_near_atoms": 0.68, "largest_shares": {"Ga28": 0.17, "In19": 0.17, "Ga2": 0.08, "As25": 0.05}}, {"eV": 0.7, "spin": "both", "filling": 1.0, "share_on_the_near_atoms": 0.63, "largest_shares": {"In24": 0.14, "In19": 0.14, "As3": 0.1, "Ga2": 0.08}}], "included_correction_for_periodic_images_eV": 0.4, "near_atoms_angstrom": {"In19": [0.07, -0.57, -0.38], "Ga28": [-1.31, -0.31, 1.9], "In24": [1.69, 1.72, -0.22], "Ga2": [-1.82, -0.5, -2.25], "H120": [2.84, -2.25, -0.55], "As29": [-2.73, 1.83, 1.84], "As17": [0.06, 3.9, -0.11], "As16": [0.04, -3.91, -0.07], "As39": [-0.04, -0.22, 4.1], "As31": [3.01, -2.23, 1.8], "As25": [-2.8, -2.31, 2.07], "As35": [3.2, 1.89, 1.97], "O207": [0.57, 0.94, -4.09], "As1": [-2.86, 1.81, -2.59], "As9": [3.02, -2.28, -2.07], "As7": [3.51, 2.01, -2.18], "As3": [-3.22, -2.53, -2.33], "In46": [1.62, -2.25, 3.99], "Ga30": [-1.35, -4.32, 1.94], "Ga34": [4.47, -0.26, 2.09], "Ga8": [4.57, -0.4, -1.88], "Ga4": [-1.76, -4.41, -1.64], "In21": [1.42, 6.22, -0.2], "Ga10": [4.38, -4.37, -1.84], "Ga36": [4.41, -4.26, 2.06]}}, "change of HSE06's formation energy in a cell of twice the area, eV": -0.18, "higher_forms_without_the_electronic_search": {"HSE06": [{"eV_higher": 0.11, "net_spin_moment_mu_B": 0, "new_bonds_angstrom": {"Ga2–In19": 2.65, "In19–In24": 2.81, "In19–Ga28": 2.68}, "broken_bonds_angstrom": {"As9–In19": 3.8, "As16–In19": 3.36, "In19–As31": 4.01}}, {"eV_higher": 0.24, "net_spin_moment_mu_B": 0, "new_bonds_angstrom": {"Ga2–In19": 2.68, "Ga2–O116": 2.27, "In19–In24": 2.84, "In19–Ga28": 2.86, "As31–H120": 1.51}, "broken_bonds_angstrom": {"As9–In19": 3.18, "As9–H120": 2.98, "As16–In19": 3.25, "In19–As31": 4.33}}], "r²SCAN": [{"eV_higher": 0.16, "net_spin_moment_mu_B": 0, "new_bonds_angstrom": {"Ga2–In19": 2.68, "Ga2–O116": 2.24, "In19–In24": 2.85, "In19–Ga28": 2.88, "As31–H120": 1.51}, "broken_bonds_angstrom": {"As9–In19": 3.14, "As9–H120": 2.95, "As16–In19": 3.22, "In19–As31": 4.32}}]}}], "charges_tried_and_not_held": {"r²SCAN": {"+3": "a hole lay in the stack's own filled states, wholly or in part", "+2": "the charge or a change of bonds went elsewhere in the stack", "−4": "an electron lay in the stack's own empty states, wholly or in part"}}, "agreement_of_the_functionals": {"formation_energies_of_one_sign": "5 of 5"}, "run_times": ["r²SCAN relaxation in our DFT code (262 atoms): 150 s on 16 vCPUs (AMD EPYC).", "search of the defect's forms with the learned potential PET-MAD, 2 runs (261 atoms): 387 to 414 s each on 16 vCPUs (AMD EPYC).", "r²SCAN single point with a search for lower states in our DFT code (262 atoms): 126 s on 32 vCPUs (AMD EPYC).", "r²SCAN rough single points on the proposed forms in our DFT code, 5 runs (261 atoms): 56 to 286 s each on 16 vCPUs (AMD EPYC 9755).", "r²SCAN relaxation in our DFT code, 59 runs (261 to 262 atoms): 15 to 59 s each on one H100.", "relaxations with a learned potential, and not DFT, 10 runs (261 atoms): 7 to 21 s each on one shared H100.", "r²SCAN single point with a search for lower states in our DFT code, 5 runs (261 atoms): 15 to 32 s each on one H100.", "HSE06 relaxation in our DFT code, 2 runs (262 to 524 atoms): 30 to 64 s each on one H200.", "HSE06 single point with a search for lower states in our DFT code (262 atoms): 59 s on one H200.", "HSE06 relaxation in our DFT code, 21 runs (261 to 523 atoms): 23 to 171 s each on one H100.", "HSE06 single point with a search for lower states in our DFT code, 13 runs (261 atoms): 57 to 85 s each on one H100.", "HISS single point with a search for lower states in our DFT code, 6 runs (261 to 262 atoms): 70 to 111 s each on one H100.", "TASK single point with a search for lower states in our DFT code, 5 runs (261 atoms): 20 to 23 s each on one H100.", "TASK single point with a search for lower states in our DFT code (262 atoms): 118 s on 32 vCPUs (AMD EPYC)."]}